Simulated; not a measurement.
{"series": "Loss of a proton from Co(II) with n × pyrazole, at a net charge of +2", "what_changes": "the number of ligands, n", "about": "These values are gathered from the members' own records, and the series may have further members that aren't given here. A pair of members is compared in the methods that have both. The methods disagree on it if two put it in opposite orders, each by more than any stated margin, and it's otherwise too close to tell if one is within that margin. Signs are counted likewise. A percentage is null where the mean size is within the margin. Agreement between methods doesn't show that they're right.", "quantities": [{"quantity": "pKa, with 12 outer waters", "methods_and_checks": ["Single points in def2-TZVPD and SMD water, with any CCSD(T) in a local approximation (DLPNO) and near its basis limit, on B3LYP-D4's structures and vibrations of the lowest forms that a learned potential proposed, at 25 °C. Any CCSD(T) has ωB97M-V's outer waters. All methods share their arrangements, which scatter by about 6 kJ/mol a solute, so small differences between members may be chance. Against 183 pKa values of complexes and oxoacids that were measured, or follow from measured constants, ωB97M-V's values with 12 outer waters were 1.6 powers of ten off on average (26% of their mean size), with a mean error of −0.3. The other methods' average misses were: PBE0-D3(BJ) 2.2, r²SCAN-D4 2.6, CCSD(T) 2.1 (on 81). Between like-charged cases that differ only in the ion or the ligand, the 1548 changes were off by 55% of their measured mean size, and 90% of the 1221 of a power of ten or more had the right sign. Within one oxidation state, the 563 changes were off by 80% of their measured mean size, and 85% of the 362 of a power of ten or more had the right sign. The check of ωB97M-V, whose marks were 2 powers of ten, 50% and 85%, was missed. "], "members": [{"member": "n = 1", "note": "[Co(C₃H₄N₂)(H₂O)₅]²⁺ ⇌ [Co(C₃H₄N₂)(OH)(H₂O)₄]⁺ + H⁺.", "ωB97M-V": 8.6, "PBE0-D3(BJ)": 6.9, "r²SCAN-D4": 5.1}, {"member": "n = 2", "note": "[Co(C₃H₄N₂)₂(H₂O)₄]²⁺ ⇌ [Co(C₃H₄N₂)₂(OH)(H₂O)₃]⁺ + H⁺.", "ωB97M-V": 10.5, "PBE0-D3(BJ)": 8.9, "r²SCAN-D4": 7.3}], "agreement": {"margin": 0.5, "all methods": {"on_each_member's_sign": {"agree": 2, "disagree": 0}, "on_each_pair's_order": {"agree": 1, "disagree": 0}}, "PBE0-D3(BJ) against ωB97M-V": {"on_each_member's_sign": {"agree": 2, "disagree": 0}, "on_each_pair's_order": {"agree": 1, "disagree": 0}, "mean_difference": -1.65, "mean_absolute_difference_as_percent_of_the_mean_size": 17.3, "mean_absolute_difference_in_changes_between_members_as_percent_of_their_mean_size": 5.3}, "r²SCAN-D4 against ωB97M-V": {"on_each_member's_sign": {"agree": 2, "disagree": 0}, "on_each_pair's_order": {"agree": 1, "disagree": 0}, "mean_difference": -3.35, "mean_absolute_difference_as_percent_of_the_mean_size": 35.1, "mean_absolute_difference_in_changes_between_members_as_percent_of_their_mean_size": 15.8}}}, {"quantity": "pKa, with no outer waters", "methods_and_checks": ["Single points in def2-TZVPD and SMD water, with any CCSD(T) in a local approximation (DLPNO) and near its basis limit, on B3LYP-D4's structures and vibrations of the lowest forms that a learned potential proposed, at 25 °C. Each species' form was chosen by ωB97M-V, allowing for outer waters, and so needn't be its lowest without them, or in another method. Against 184 pKa values of complexes and oxoacids that were measured, or follow from measured constants, ωB97M-V's values with no outer waters were 3.7 powers of ten off on average (61% of their mean size), with a mean error of −1.6. The other methods' average misses were: PBE0-D3(BJ) 3.7, r²SCAN-D4 3.6, LC-ωPBE-D3(BJ) 3.8, CCSD(T) 4.3 (on 98). Between like-charged cases that differ only in the ion or the ligand, the 1583 changes were off by 91% of their measured mean size, and 87% of the 1256 of a power of ten or more had the right sign. Within one oxidation state, the 564 changes were off by 118% of their measured mean size, and 85% of the 363 of a power of ten or more had the right sign. The check of ωB97M-V, whose marks were 2 powers of ten, 50% and 85%, was missed. "], "members": [{"member": "n = 1", "note": "[Co(C₃H₄N₂)(H₂O)₅]²⁺ ⇌ [Co(C₃H₄N₂)(OH)(H₂O)₄]⁺ + H⁺.", "ωB97M-V": 8.3, "PBE0-D3(BJ)": 10.9, "r²SCAN-D4": 8.7, "LC-ωPBE-D3(BJ)": 11.1}, {"member": "n = 2", "note": "[Co(C₃H₄N₂)₂(H₂O)₄]²⁺ ⇌ [Co(C₃H₄N₂)₂(OH)(H₂O)₃]⁺ + H⁺.", "ωB97M-V": 8.9, "PBE0-D3(BJ)": 11.7, "r²SCAN-D4": 9.5, "LC-ωPBE-D3(BJ)": 11.9}], "agreement": {"margin": 0.5, "all methods": {"on_each_member's_sign": {"agree": 2, "disagree": 0}, "on_each_pair's_order": {"agree": 1, "disagree": 0}}, "PBE0-D3(BJ) against ωB97M-V": {"on_each_member's_sign": {"agree": 2, "disagree": 0}, "on_each_pair's_order": {"agree": 1, "disagree": 0}, "mean_difference": 2.7, "mean_absolute_difference_as_percent_of_the_mean_size": 31.4, "mean_absolute_difference_in_changes_between_members_as_percent_of_their_mean_size": 33.3}, "r²SCAN-D4 against ωB97M-V": {"on_each_member's_sign": {"agree": 2, "disagree": 0}, "on_each_pair's_order": {"agree": 1, "disagree": 0}, "mean_difference": 0.5, "mean_absolute_difference_as_percent_of_the_mean_size": 5.8, "mean_absolute_difference_in_changes_between_members_as_percent_of_their_mean_size": 33.3}, "LC-ωPBE-D3(BJ) against ωB97M-V": {"on_each_member's_sign": {"agree": 2, "disagree": 0}, "on_each_pair's_order": {"agree": 1, "disagree": 0}, "mean_difference": 2.9, "mean_absolute_difference_as_percent_of_the_mean_size": 33.7, "mean_absolute_difference_in_changes_between_members_as_percent_of_their_mean_size": 33.3}}}]}